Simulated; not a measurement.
{"formula": "RhSbO4", "space_group": "P2_1/c", "property": "Mössbauer parameters", "of": {"nucleus": "121Sb"}, "method": {"name": "r²SCAN", "program": "dft", "known_error": "In our tests its isomer shifts missed 16 measured ones by 0.5 mm/s on average, and its quadrupole couplings missed 83 measured ones of various elements, three of them Sb's, by 10% in the median."}, "notes": ["The parameters are for atoms at rest. Velocities are for the γ ray of 37.13 keV. The coupling is eQVzz, for the ground level's tabulated quadrupole moment Q of −543 mb (Stone, IAEA, INDC(NDS)-0833, 2021).", "The isomer shift is against InSb, from the density at the nucleus by a straight line that is fitted to the measured shifts of 16 sites. In our tests that line put InSb itself at +0.47 mm/s, and not at zero. How well it ranks similar crystals hasn't been tested.", "Spin–orbit coupling is left out, which can move the gradients at and beside Sb. In our tests it moved some heavy elements' by next to nothing, and Bi's in Bi₂Se₃ by over half."], "caution": "The crystal's structure or ground state is in some doubt; see the notes after the results.", "values": {"sites": {"Sb": {"isomer_shift_mm_per_s": 7.1, "quadrupole_coupling_mm_per_s": 5.19, "Vzz_1e21_V_per_m2": -11.8, "asymmetry": 0.12, "Vzz_axis": "towards a neighbouring O"}}}, "structure": {"cell": {"a": 5.54, "b": 4.66, "c": 5.605, "beta": 111.96}, "sites": [["Rh", "2a", 0, 0, 0], ["Sb", "2d", 0.5, 0, 0.5], ["O", "4e", 0.1591, 0.1875, 0.3533], ["O", "4e", 0.3518, 0.6943, 0.6587]], "relaxed_in": "r²SCAN", "starting_structure": "a calculated one from the Alexandria database"}, "ground_state": {"method": "r²SCAN", "program": "dft", "energy_above_hull_meV_per_atom": 5, "magnetic_order": "none"}, "notes_on_the_results": {"notes": ["By Löwdin's projections, Sb's valence shell holds 1.03 s and 1.73 p electrons, of which the p orbital along the axis of Vzz holds 0.58 electrons, and the two across it 0.58 each on average. These counts move charge from anions to cations, so they compare only between sites with like neighbours, and to about 0.03 electron. In our tests an imbalance of under 0.2 electron followed the gradient poorly. In a few test crystals an s electron was worth about −19 mm/s of shift, and a p electron +1.", "The remaining notes are on the crystal's structure and ground state.", "The crystal lies 5 meV per atom above another structure of this formula, one from the Materials Project in space group I4_1md.", "In our tests on compounds of Rh, Ir, Pd, Pt or Au with oxygen or a halogen, so narrow a gap in r²SCAN was typically 45 to 65% narrower than HSE06's, which may itself be too wide."]}, "run_times": {"this_property": ["r²SCAN single point with electric field gradients (12 atoms, 256 k-points): 12 s on 4 vCPUs (AMD EPYC).", "r²SCAN single point (12 atoms, 256 k-points): 18 s on 4 vCPUs (AMD EPYC).", "Together these used 2.0 vCPU-minutes."]}}